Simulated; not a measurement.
{"formula": "ScHfZn2", "space_group": "P4/mmm", "property": "relaxed structure and formation energy", "method": {"name": "r²SCAN", "program": "dft", "known_error": "On alloys and other crystals with few anions or none in our tests, it missed measured formation enthalpies by 0.05 eV per atom and volumes by 1.5% on average. Its competing phases and elements may have used any of our builds. Put on one zero, their energies agreed within 0.13 meV per atom in nine of ten, but about one magnetic run in fifty ended in another state."}, "notes": ["A learned potential took the relaxation's first steps, and DFT finished it. No distortion of lower symmetry was looked for, except any that an order of spins or orbitals brings, so the crystal may be unstable against one.", "The values with spin–orbit coupling rest on a further run, with no atom moved and the spins started along c. All the others leave it out.", "The hull is built from a list of measured and predicted phases of these elements, in the same method. Most of those were relaxed by a learned potential and then loosely by DFT, which in a few left the potential's cell as it was.", "In our tests the cohesive energies of 22 transition metals missed by 0.4 eV per atom on average, and a compound carries its elements' errors in proportion.", "The states at the Fermi level are averaged over about 0.1 eV.", "The formation energy is relative to hcp Sc (ferromagnetic in r²SCAN, unlike the real metal; the moments lower that metal by about 40 meV per Sc atom), hcp Hf and hcp Zn.", "Our list of phases has no other structure of this formula, so none was compared."], "caution": "Some of these results are doubtful; see the notes after them.", "values": {"formation_energy_eV_per_atom": -0.302, "energy_above_hull_meV_per_atom": 29, "cohesive_energy_eV_per_atom": 3.64, "band_gap_eV": 0.0, "states_at_fermi_level_per_eV_per_atom": 0.69, "unenhanced_sommerfeld_coefficient_mJ_per_K2_per_mol_of_atoms": 1.62, "density_g_per_cm3": 8.16, "volume_Å3_per_atom": 18.01, "magnetic_order": "antiferromagnetic", "kind_of_order_is_decided_in_this_method": false, "net_moment_μB_per_formula_unit": 0.0, "formation_energy_with_spin_orbit_eV_per_atom": -0.302, "band_gap_with_spin_orbit_eV": 0.0, "states_at_fermi_level_with_spin_orbit_per_eV_per_atom": 0.69, "dimensions_of_bonding": 3, "is_polar": false, "nearest_neighbours_Å": {"Hf–Zn": 2.86, "Sc–Zn": 2.86}, "neighbours": {"Sc": "8 Zn at 2.86 Å, 2 Sc at 3.29 Å and 4 Hf at 3.31 Å", "Hf": "8 Zn at 2.86 Å, 2 Hf at 3.29 Å and 4 Sc at 3.31 Å", "Zn": "4 Sc at 2.86 Å, 4 Hf at 2.86 Å and 6 Zn (2 at 3.29 and 4 at 3.31 Å)"}, "lowest_mixture_of_other_formulas": [{"formula": "Hf2Zn", "space_group": "I4/mmm", "share_of_atoms": 0.375, "formation_energy_eV_per_atom": -0.202, "structure_is_from": "the Materials Project"}, {"formula": "ScZn2", "space_group": "P6/mmm", "share_of_atoms": 0.375, "formation_energy_eV_per_atom": -0.407, "structure_is_by_analogy": true}, {"formula": "ScZn", "space_group": "Pm-3m", "share_of_atoms": 0.25, "formation_energy_eV_per_atom": -0.407, "structure_is_from": "the Materials Project"}], "energy_above_that_mixture_meV_per_atom": 29}, "structure": {"cell": {"a": 4.683, "c": 3.286}, "sites": [["Sc", "1a", 0, 0, 0], ["Hf", "1c", 0.5, 0.5, 0], ["Zn", "2e", 0, 0.5, 0.5]], "relaxed_in": "r²SCAN", "before_relaxation": {"source": "a calculated one from the Alexandria database", "space_group": "P4/mmm", "cell": {"a": 4.71, "c": 3.309}, "sites": [["Sc", "1a", 0, 0, 0], ["Hf", "1c", 0.5, 0.5, 0], ["Zn", "2e", 0, 0.5, 0.5]]}}, "notes_on_the_results": {"notes": ["The magnetic order is undecided, since the lowest states are too close to rank with confidence. DFT often gives a metal weak moments that the real one lacks, so this one's may not be real."]}, "run_times": {"relaxation_and_ground_state": ["The learned potential PET-MAD, first guess at the structure, which DFT may not use (4 atoms): 11 s on 4 vCPUs (AMD EPYC).", "r²SCAN single point, 8 runs: from 6 s (4 atoms, 432 k-points, light settings) to 32 s (8 atoms, 216 k-points, spin-polarised, light settings) on 4 vCPUs (Intel Xeon), summing to 2.5 min.", "r²SCAN single point (8 atoms, 1,372 k-points, spin-polarised): 21 s on 16 vCPUs (Intel Xeon).", "r²SCAN relaxation (4 atoms, 504 k-points, spin-polarised, 5 steps): 28 s on 4 vCPUs (Intel Xeon).", "r²SCAN relaxation (4 atoms, 2,744 k-points, spin-polarised, 5 steps): 38 s on 16 vCPUs (Intel Xeon).", "r²SCAN single point with band energies (8 atoms, 1,372 k-points, bands at 157 k-points, spin-polarised): 16 s on 16 vCPUs (Intel Xeon).", "r²SCAN single point with density of states (8 atoms, 180 k-points, 1,440-point k-mesh for the density of states, spin-polarised): 12 s on 16 vCPUs (Intel Xeon).", "r²SCAN+SOC single point with density of states (8 atoms, 180 k-points, 1,440-point k-mesh for the density of states): 47 s on 16 vCPUs (Intel Xeon).", "Together these used 48 vCPU-minutes."]}}